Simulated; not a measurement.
{"formula": "La3BO3N2", "space_group": "Pnma", "property": "surface energy and band edges", "of": {"face": "(1 0 1)", "termination": "LaN, with O at 0.34 Å beneath it as cut"}, "method": {"name": "r²SCAN on a slab, with HSE06 for the band edges that are marked so", "program": "dft", "known_error": "In our tests on ten faces, ionisation energies were on average 0.4 eV off in HSE06 and 0.8 in r²SCAN, and up to 1.1 and 1.7 too low (MgO), and seven faces' affinities 0.3 and 0.4 eV off on average, and up to 0.9 and 1.2; the surface energy is untested."}, "notes": ["The cut breaks 12.8 La–O (2.37 to 2.67 Å) and 6.4 La–N (2.52 to 2.62 Å) bonds per nm², for the two new faces together.", "The slab is bare and stoichiometric. A learned potential (PET-OMat) chose its cut and starting positions, from which r²SCAN relaxed it, with its middle held. A reconstruction may have been missed.", "The remaining notes are on the crystal's structure and ground state.", "The gap in r²SCAN is typically 20 to 30% too narrow, by our tests."], "values": {"surface_energy_J_per_m2": 1.16, "ionisation_energy_eV": 3.47, "electron_affinity_eV": 1.98, "ionisation_energy_hse06_eV": 3.92, "electron_affinity_hse06_eV": 1.78, "gap_at_face_eV": 1.5, "tensile_surface_stress_averaged_over_directions_N_per_m": 1.5, "outer_atoms_move_out_from_slab_middle_A": {"N": -0.03, "La": -0.19}}, "structure": {"cell": {"a": 12.721, "b": 3.706, "c": 11.029}, "sites": [["La", "4c", 0.1146, 0.25, 0.1101], ["La", "4c", 0.1275, 0.25, 0.7253], ["La", "4c", 0.3844, 0.25, 0.9172], ["B", "4c", 0.2902, 0.25, 0.4181], ["O", "4c", 0.4032, 0.25, 0.4211], ["O", "4c", 0.4464, 0.25, 0.7102], ["O", "4c", 0.4668, 0.25, 0.1102], ["N", "4c", 0.2329, 0.25, 0.5319], ["N", "4c", 0.2384, 0.25, 0.3002]], "relaxed_in": "r²SCAN", "starting_structure": "a calculated one from the Materials Project", "slab": {"atoms": 108, "thickness_A": 25.0, "surface_cell": {"a": 3.71, "b": 16.84, "gamma": 90.0}}}, "ground_state": {"method": "r²SCAN", "program": "dft", "energy_above_hull_meV_per_atom": 7, "magnetic_order": "none"}, "run_times": {"this_property": ["The learned potential PET-OMat, first guess at the structure, which DFT may not use (36 atoms): 10 s on 4 vCPUs (AMD EPYC).", "The learned potential PET-OMat, screening and relaxations of candidate slabs, 4 runs: from 3.0 min (at most 128 atoms, 1 face) to 11 min (at most 128 atoms, 10 faces) on 16 vCPUs (AMD EPYC), summing to 25 min.", "r²SCAN relaxation in a fixed cell, 5 runs (cell with vacuum): from 17 s (36 atoms, 10 k-points, 6 steps) to 87 s (72 atoms, 10 k-points, 9 steps) on 16 vCPUs (AMD EPYC), summing to 3.7 min.", "r²SCAN single point, 5 runs (cell with vacuum): from 18 s (36 atoms, 12 k-points) to 69 s (108 atoms, 12 k-points) on 16 vCPUs (AMD EPYC), summing to 3.0 min.", "r²SCAN single point, 3 runs (36 atoms, cell with vacuum): from 26 s (4 k-points) to 64 s (12 k-points) on 4 vCPUs (AMD EPYC), summing to 2.0 min.", "r²SCAN single point, 3 runs (36 atoms): from 30 s (24 k-points) to 36 s (36 k-points) on 4 vCPUs (Intel Xeon 6975P-C), summing to 1.7 min.", "r²SCAN single point (72 atoms, 12 k-points, cell with vacuum): 29 s on 16 vCPUs (AMD EPYC).", "r²SCAN single point with band energies, 3 runs (12 k-points, bands at 21 k-points, cell with vacuum): from 49 s (72 atoms) to 2.3 min (108 atoms) on 16 vCPUs (AMD EPYC), summing to 4.7 min.", "r²SCAN single point with band energies, 2 runs (36 atoms, bands at 1 k-point): 24 s (12 k-points) and 38 s (32 k-points) on 4 vCPUs (AMD EPYC).", "HSE06 single point (36 atoms, 32 k-points): 25 s on 32 vCPUs (AMD EPYC).", "HSE06 single point, 3 runs (cell with vacuum): from 42 s (36 atoms, 4 k-points) to 2.2 min (72 atoms, 4 k-points) on 16 vCPUs (AMD EPYC), summing to 4.1 min.", "r²SCAN relaxation in a fixed cell (72 atoms, 5 k-points, cell with vacuum, 5 steps): 2.5 min on 4 vCPUs (AMD EPYC 7R13).", "Together these used 12 vCPU-hours.", "These runs were for 3 cuts of its faces together."]}}